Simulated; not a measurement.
{"title": "On bare wurtzite ZnO(10-10), Htfac hands one tfac to one Zn atom, while the rest of it bonds to an O atom", "sort": "barrier of a ligand's transfer to an oxide", "process": "A model of a step in thermal atomic layer etching. Materials and reagents are varied systematically, so this pair needn't be a known or workable etch.", "equation": "O* + Htfac → O–H* + tfac*", "notation": "A star marks what is bound to the surface. Each gas is the one written molecule, though some would condense or form dimers, as those of Al and Ga do strongly. tfac is trifluoroacetylacetonate.", "surface": "bare wurtzite ZnO(10-10). The reacting atom is one of the top Zn atoms, chosen for its low coordination. It starts with 3 O as neighbours. Only paths that hand the ligand to that atom were searched.", "series": [{"series": "On oxides, Htfac hands one tfac to a metal atom, while the rest of it bonds to an O atom", "what_changes": "the surface", "here": "bare wurtzite ZnO(10-10)"}, {"series": "On bare wurtzite ZnO(10-10), HL hands one L to one Zn atom, while the rest of it bonds to an O atom", "what_changes": "the ligand L", "here": "tfac"}], "method": {"slab": "The slab was cut from the bulk crystal, with 4 bilayers, of which the lowest 2 are held. Its back is bare and relaxed. For this record DFT relaxed all but the 64 held atoms of the slab's 128 (Zn₆₄O₆₄), in a periodic cell of 12.23 by 12.23 Å at 116° (1.34 nm²) that is 27.5 Å high.", "dft": "Plane-wave PAW DFT, with a cutoff of 570 eV (around which the plane waves fade out), the Γ point alone, Gaussian smearing of 0.02 eV and a dipole correction. Each gas is one molecule in a box, at the same cutoff. Structures were converged on r²SCAN+rVV10's own forces, to 0.03 eV/Å unless a doubt says otherwise, by our optimiser, in which a learned potential only chooses the next point. Each energy is then a single point with a search for lower electronic states, magnetic ones included. The values in HSE06-D3(BJ), rev-vdW-DF2, RPBE and ωB97M-V are such single points on r²SCAN+rVV10's structures, and not those methods' own minima or saddles. RPBE has no dispersion term, so can put a state that dispersion binds, as it does a large adsorbed molecule, far too high.", "search": "Paths were searched with the potential PET-MAD (PET-MAD-S 1.6, learned from r²SCAN without spin), with D3(BJ) added. From 16 choices of reacting atoms it relaxed 341 poses with the bonds half made, tried to climb from 41 of them to saddles, and drove the bonds from 20 other starts, and found 23 paths, repeats included. The choices were of these sorts: H goes to a bridging O of the same Zn atom; H goes to a bridging O that isn't bonded to that Zn atom. 4 of the lowest paths were then tried in DFT. The record gives one that runs downhill from the gas if there is one, and otherwise the lowest, preferring those without side reactions. Each saddle has a negative curvature in DFT, and was followed down on both sides. A lower path, or another reaction altogether, may exist. Any barrier between the gas and the path's start wasn't searched for in DFT.", "zero_point_terms": "They are harmonic, from the vibrations of 11 atoms at and around the reacting bonds, with all the others held. None is given for a value whose free molecule isn't wholly among those atoms.", "warnings": "The optimiser's points go through the program's interface for dynamics, which can warn of a trajectory's energy whenever the search jumps to an unrelated structure. A real change of electronic state at a given structure shows against its single point, and is then listed as a doubt."}, "known_errors": ["This sort of step hasn't been checked against measurements on surfaces.", "A search with twice the effort and another seed led DFT to a highest saddle or a product over 0.1 eV lower in 8 of 28 repeated cases (by up to 1.19 eV), and to another sort of outcome in 3. On bare oxides alone, it found a lower one in 4 of 7. A finer k-mesh changed 14 cases' energies by 0.003 eV on average (0.4% of their mean size), and by at most 0.01.", "Molecules and crystals passed our check of the changes between like cases, against measured or tabulated enthalpies, which include the vibrations that these energies lack. r²SCAN+rVV10's mean errors, with their shares of the enthalpies' mean size, were 0.17 eV (5%) for 19 sublimations of halides, 0.10 eV (9%) for 13 gaseous dimers and adducts, 0.31 eV (33%) for 9 gas reactions that each exchange two to four F for Cl (half of it from InF₃ alone) and 0.33 eV (35%) for 4 reactions that form gaseous acetylacetonates. In the first two groups its values mostly lie above the enthalpies. On r²SCAN+rVV10's structures the four shares were 4, 8, 50 and 52% in HSE06-D3(BJ); 11, 10, 39 and 46% in rev-vdW-DF2; 43, 42, 41 and 53% in RPBE; 4, 5, 35 and 24% in ωB97M-V.", "Energies are electronic ones, extrapolated to no smearing, with no zero-point, thermal or entropy terms and no spin–orbit coupling. They hold for this slab and coverage, and the slab's size wasn't varied for this case."], "doubts": ["Some of these results are doubtful; see the notes after them."], "reacting_bonds": {"site_and_mechanism": "H goes to a bridging O of the same Zn atom", "bonds_to_form": ["O130–Zn115", "H129–O123"], "bonds_to_break": ["H129–O139"], "bonds_free_to_break_or_stay": ["O123–Zn115"]}, "outcome": "One saddle was found on the path.", "values": [{"quantity": "barrier, for a later part of the step"}, {"quantity": "saddle's energy from the gas, for a later part of the step"}, {"quantity": "reverse barrier, for a part of the step"}, {"quantity": "largest rise, for a later part of the step"}, {"quantity": "adsorption energy", "definition": "The energy of the adsorbed complex less that of the reactants apart. It's negative where the gas binds, before it reacts. Only places near the reacting sites were searched.", "eV": {"r²SCAN+rVV10": -1.47, "HSE06-D3(BJ)": -1.27, "rev-vdW-DF2": -1.1, "RPBE": 0.22, "ωB97M-V": -1.43}, "agreement": "The slab's 4 methods with dispersion agree on the sign, and span 0.37 eV, or 25% of r²SCAN+rVV10's value. RPBE, without dispersion, has the opposite sign to r²SCAN+rVV10."}, {"quantity": "reaction energy", "definition": "The energy of the path's end less that of the reactants apart. It's negative where the step releases energy. The product is the minimum in which this path ends, and may not be the lowest.", "eV": {"r²SCAN+rVV10": -2.16, "HSE06-D3(BJ)": -2.04, "rev-vdW-DF2": -1.73, "RPBE": -0.56, "ωB97M-V": -2.19}, "agreement": "The slab's 4 methods with dispersion agree on the sign, and span 0.46 eV, or 21% of r²SCAN+rVV10's value. RPBE, without dispersion, has the same sign as r²SCAN+rVV10."}, {"quantity": "reaction energy once the surface has settled", "definition": "The same equation's energy, with the surface after in the lowest form that a separate search found for the ligand on that atom. It was relaxed by DFT, at a cutoff of 570 eV throughout, and no path to it was calculated. This record's doubts don't cover that form. The surface's own O may have changed sites or bonds in it.", "eV": {"r²SCAN+rVV10": -2.49, "rev-vdW-DF2": -2.06, "RPBE": -0.97, "HSE06-D3(BJ)": -2.36, "ωB97M-V": -2.6}, "agreement": "The slab's 4 methods with dispersion agree on the sign, and span 0.54 eV, or 22% of r²SCAN+rVV10's value. RPBE, without dispersion, has the same sign as r²SCAN+rVV10."}], "notes": ["In the potential, 17 of the 23 paths that were found reached the product with no saddle.", "The bond H129–O123 is already made at the path's start, so the reagent is chemically bound there, and any barrier to that bond's forming is unknown.", "No rate is given, since the barrier or the vibrations that were calculated don't support one."], "states": {"about": "All of these are r²SCAN+rVV10's, unless a key names another method. An atom's number is its place in the cell, and a bonded neighbour is any atom within about 1.3 times the sum of the covalent radii, which at a saddle can be a mere contact. Energies count from the surface before the step, with any arriving gas far away. An imaginary wavenumber is from DFT's curvature along a direction that the optimiser's model gave, so its size is a lower limit. Stiff vibrations are the harmonic ones above 1300 cm⁻¹, of the atoms around the reacting bonds alone. A slab's gap and edges are those of the whole thin slab at its k-points, surface states and underside included, so they aren't the material's own. Where a molecule has no bound empty level, its LUMO is a state of its box. The dipole is the whole cell's, and is positive where its positive end is on top.", "in_order": [{"state": "the surface before the step", "is": "a minimum", "lengths_Å": {"O123–Zn115": 1.84}, "bonded_neighbours_Å": {"Zn115": "O123 1.84, O107 1.91, O110 1.91", "O123": "Zn115 1.84, Zn99 1.91, Zn102 1.91"}, "bader_charges_e": {"Zn115": 1.25, "O123": -1.24}, "gap_eV": {"r²SCAN+rVV10": 1.26, "HSE06-D3(BJ)": 2.55}, "band_edges_from_the_vacuum_eV": {"r²SCAN+rVV10": {"highest_filled": -5.9, "lowest_empty": -4.64}, "HSE06-D3(BJ)": {"highest_filled": -6.71, "lowest_empty": -4.16}}, "dipole_e_Å": -0.02}, {"state": "the arriving gas", "is": "a molecule of C₅H₅O₂F₃", "lengths_Å": {"H129–O139": 1.02}, "stiff_vibrations_per_cm": [1361, 1567, 1639, 2763], "bonded_neighbours_Å": {"H129": "O139 1.02", "O130": "C131 1.24", "O139": "H129 1.02, C137 1.31"}, "bader_charges_e": {"H129": 0.65, "O130": -1.16, "O139": -1.19}, "homo_lumo_gap_eV": {"r²SCAN+rVV10": 3.8, "HSE06-D3(BJ)": 4.66}}, {"state": "the adsorbed complex", "is": "a minimum off the path, the lowest that was found with the gas whole, which may lie at another site", "energy_eV": -1.47, "lengths_Å": {"H129–O139": 1.02, "O130–Zn118": 2.11, "O139–Zn115": 2.31}, "stiff_vibrations_per_cm": [1521, 1614, 2754], "bonded_neighbours_Å": {"Zn115": "O123 1.86, O107 1.92, O110 1.94", "Zn118": "O126 1.87, O109 1.95, O110 1.97, O130 2.11", "H129": "O139 1.02", "O130": "C131 1.27, Zn118 2.11", "O139": "H129 1.02, C137 1.33"}, "bader_charges_e": {"Zn115": 1.28, "Zn118": 1.31, "H129": 0.65, "O130": -1.22, "O139": -1.21, "sum over the atoms from the gas": -0.03}, "gap_eV": {"r²SCAN+rVV10": 1.28, "HSE06-D3(BJ)": 2.58}, "dipole_e_Å": 0.43, "other_bonds_since_the_reactants": "Zn118–O130 formed"}, {"state": "the path's start", "is": "a minimum", "energy_eV": -1.88, "lengths_Å": {"O130–Zn115": 3.59, "H129–O123": 0.99, "H129–O139": 2.56, "O123–Zn115": 1.94}, "stiff_vibrations_per_cm": [1492, 1673, 3314], "bonded_neighbours_Å": {"Zn115": "O110 1.87, O107 1.87, O123 1.94", "O123": "H129 0.99, Zn115 1.94, Zn102 2.03, Zn99 2.06", "H129": "O123 0.99", "O130": "C131 1.22", "O139": "C137 1.26, Zn114 1.99"}, "bader_charges_e": {"Zn115": 1.28, "O123": -1.28, "H129": 0.65, "O130": -1.21, "O139": -1.24, "sum over the atoms from the gas": -0.07}, "gap_eV": {"r²SCAN+rVV10": 1.29, "HSE06-D3(BJ)": 2.57}, "dipole_e_Å": 0.02, "other_bonds_since_the_reactants": "Zn114–O139 and Zn119–C136 formed"}, {"state": "the saddle", "is": "a saddle", "energy_eV": -1.81, "lengths_Å": {"O130–Zn115": 3.26, "H129–O123": 0.99, "H129–O139": 2.32, "O123–Zn115": 1.93}, "angles_deg": {"O123–Zn115–O130": 52, "O139–H129–O123": 123, "Zn115–O123–H129": 110}, "imaginary_wavenumber_per_cm": 38, "stiff_vibrations_per_cm": [1440, 1634, 3228], "bonded_neighbours_Å": {"Zn115": "O107 1.87, O110 1.88, O123 1.93", "O123": "H129 0.99, Zn115 1.93, Zn102 2.00, Zn99 2.04", "H129": "O123 0.99", "O130": "C131 1.24", "O139": "C137 1.28, Zn114 1.97"}, "bader_charges_e": {"Zn115": 1.29, "O123": -1.28, "H129": 0.66, "O130": -1.21, "O139": -1.24, "sum over the atoms from the gas": -0.13}, "gap_eV": {"r²SCAN+rVV10": 1.29, "HSE06-D3(BJ)": 2.58}, "dipole_e_Å": -0.05, "other_bonds_since_the_reactants": "Zn114–O139 formed"}, {"state": "the path's end", "is": "a minimum", "energy_eV": -2.16, "lengths_Å": {"O130–Zn115": 2.03, "H129–O123": 0.99, "H129–O139": 1.68, "O123–Zn115": 1.99}, "stiff_vibrations_per_cm": [1447, 1584, 3311], "bonded_neighbours_Å": {"Zn115": "O107 1.93, O110 1.94, O123 1.99, O130 2.03", "O123": "H129 0.99, Zn102 1.98, Zn115 1.99, Zn99 1.99", "H129": "O123 0.99", "O130": "C131 1.26, Zn115 2.03", "O139": "C137 1.28, Zn114 2.06"}, "bader_charges_e": {"Zn115": 1.36, "O123": -1.28, "H129": 0.63, "O130": -1.23, "O139": -1.24, "sum over the atoms from the gas": -0.12}, "gap_eV": {"r²SCAN+rVV10": 1.3, "HSE06-D3(BJ)": 2.6}, "dipole_e_Å": 0.24, "other_bonds_since_the_reactants": "Zn114–O139 formed"}]}, "structures": {"about": "Positions in Å of the reacting groups and the atoms that hold them, with the vacuum along +z. The minima and saddles are r²SCAN+rVV10's. The slab is periodic in its plane, so two bonded atoms may be printed a cell apart.", "the path's start": "Zn99 -0.92 8.24 14.32; Zn102 -2.73 5.40 14.45; O107 -3.74 9.95 14.36; O110 -5.51 7.18 14.38; Zn114 0.44 5.38 15.23; Zn115 -4.06 8.21 14.97; Zn119 1.95 8.20 15.41; O123 -2.43 7.22 15.29; H129 -2.08 7.30 16.21; O130 -1.47 8.41 17.43; C131 -0.34 8.87 17.52; C132 -0.23 10.33 18.02; F133 -1.30 11.08 17.67; F134 -0.20 10.32 19.37; F135 0.87 10.96 17.60; C136 0.94 8.18 17.43; C137 0.95 6.76 17.50; C138 2.14 6.06 18.09; O139 0.00 6.06 17.05; H140 1.75 8.70 17.93; H141 1.82 5.64 19.06; H142 2.41 5.22 17.44; H143 2.99 6.72 18.24", "the saddle": "Zn99 -0.94 8.24 14.34; Zn102 -2.73 5.38 14.44; O107 -3.74 9.95 14.36; O110 -5.51 7.18 14.37; Zn114 0.40 5.40 15.31; Zn115 -4.06 8.21 14.98; Zn119 2.02 8.18 15.19; O123 -2.44 7.19 15.24; H129 -2.13 7.28 16.19; O130 -1.88 8.49 17.38; C131 -0.77 8.98 17.60; C132 -0.77 10.46 18.04; F133 -1.80 11.16 17.46; F134 -0.98 10.54 19.37; F135 0.36 11.12 17.77; C136 0.50 8.33 17.68; C137 0.66 6.94 17.54; C138 1.89 6.28 18.06; O139 -0.23 6.21 16.98; H140 1.31 8.89 18.14; H141 1.61 5.74 18.98; H142 2.26 5.53 17.35; H143 2.69 6.99 18.30", "the path's end": "Zn99 -0.93 8.33 14.30; Zn102 -2.78 5.31 14.29; O107 -3.75 9.89 14.37; O110 -5.40 7.22 14.44; Zn114 0.32 5.49 15.33; Zn115 -3.98 8.22 15.31; Zn119 2.21 8.13 14.94; O123 -2.36 7.12 14.97; H129 -2.02 6.89 15.87; O130 -3.24 8.15 17.20; C131 -2.31 8.74 17.81; C132 -2.68 10.16 18.27; F133 -3.21 10.86 17.22; F134 -3.62 10.13 19.22; F135 -1.66 10.89 18.73; C136 -1.03 8.29 18.16; C137 -0.32 7.16 17.70; C138 1.07 6.95 18.19; O139 -0.78 6.32 16.86; H140 -0.46 8.97 18.78; H141 1.07 6.09 18.87; H142 1.74 6.67 17.37; H143 1.48 7.81 18.72"}, "notes_on_the_results": {"doubts": ["At the path's start H129–O139 parted already. No saddle was located for that, and one may lie higher.", "DFT also followed a path whose top lies 0.66 eV lower. It was passed over for a side reaction or for its product, so there may be an easier way."]}, "run_times": ["search for a molecule's low forms with the learned potential OrbMol-v2 (15 atoms): 101 s on 8 vCPUs (AMD EPYC).", "search for the step's paths with the learned potential PET-MAD and D3(BJ) (143 atoms): 4,540 s on 16 vCPUs (AMD EPYC).", "r²SCAN+rVV10 relaxation, with the learned potential PET-MAD choosing the steps, 9 runs (128 to 143 atoms): 30 to 206 s each on 16 vCPUs (AMD EPYC, Intel Xeon).", "r²SCAN+rVV10 single point, with a search for lower electronic states, 12 runs (128 to 143 atoms): 71 to 463 s each on 16 vCPUs (AMD EPYC, Intel Xeon).", "r²SCAN+rVV10 relaxation of a molecule in the DFT code, with the learned potential PET-MAD choosing the steps (15 atoms): 207 s on 8 vCPUs (Intel Xeon).", "r²SCAN+rVV10 single point of a molecule in the DFT code, with a search for lower electronic states (15 atoms): 65 s on 8 vCPUs (AMD EPYC).", "r²SCAN+rVV10 search for saddles and their ends in the DFT code, with the learned potential PET-MAD choosing the steps (143 atoms): 10,987 s on 16 vCPUs (AMD EPYC).", "rev-vdW-DF2 single point of a molecule in the DFT code, with a search for lower electronic states (15 atoms): 43 s on 8 vCPUs (Intel Xeon).", "RPBE single point of a molecule in the DFT code, with a search for lower electronic states (15 atoms): 17 s on 8 vCPUs (AMD EPYC).", "HSE06-D3(BJ) single point of a molecule in the DFT code, with a search for lower electronic states, 2 runs (15 atoms): 9 to 19 s each on one H200.", "ωB97M-V single point of a molecule in the DFT code, with a search for lower electronic states, 2 runs (15 atoms): 18 to 22 s each on one H200.", "rev-vdW-DF2 single point, with a search for lower electronic states, 4 runs (128 to 143 atoms): 40 to 110 s each on 16 vCPUs (AMD EPYC).", "RPBE single point, with a search for lower electronic states, 4 runs (128 to 143 atoms): 31 to 99 s each on 16 vCPUs (AMD EPYC, Intel Xeon).", "HSE06-D3(BJ) single point, with a search for lower electronic states, 3 runs (128 to 143 atoms): 13 to 17 s each on one H200.", "ωB97M-V single point, with a search for lower electronic states, 2 runs (128 to 143 atoms): 25 to 35 s each on one H200.", "rev-vdW-DF2 single points on 3 structures in the DFT code, with a search for lower electronic states (143 atoms): 423 s on 16 vCPUs (Intel Xeon).", "RPBE single points on 3 structures in the DFT code, with a search for lower electronic states (143 atoms): 799 s on 16 vCPUs (Intel Xeon).", "HSE06-D3(BJ) single points on 3 structures in the DFT code, with a search for lower electronic states (143 atoms): 2,396 s on 16 vCPUs (Intel Xeon).", "ωB97M-V single points on 3 structures in the DFT code, with a search for lower electronic states (143 atoms): 4,847 s on 16 vCPUs (Intel Xeon).", "r²SCAN+rVV10 force constants by finite differences in the DFT code, 5 runs (128 to 143 atoms): 706 to 2,649 s each on 16 vCPUs (AMD EPYC, Intel Xeon).", "r²SCAN+rVV10 force constants by finite differences in the DFT code (15 atoms): 349 s on 8 vCPUs (Intel Xeon).", "HSE06-D3(BJ) single point, with a search for lower electronic states (143 atoms): 616 s on 16 vCPUs (Intel Xeon 6975P-C).", "ωB97M-V single point, with a search for lower electronic states (143 atoms): 2,081 s on 16 vCPUs (Intel Xeon).", "search for low forms with the learned potential PET-MAD and D3(BJ), 3 runs (129 to 143 atoms): 1,529 to 3,337 s each on 16 vCPUs (AMD EPYC).", "search for low forms with the learned potential PET-MAD and D3(BJ), 2 runs (128 to 129 atoms): 1,570 to 2,413 s each on 32 vCPUs (AMD EPYC).", "ωB97M-V single point, with a search for lower electronic states (128 atoms): 30 s on one H100.", "r²SCAN+rVV10 relaxation of a molecule in the DFT code, with the learned potential OrbMol-v2 choosing the steps (15 atoms): 47 s on 16 vCPUs (AMD EPYC).", "r²SCAN+rVV10 single point of a molecule in the DFT code, with a search for lower electronic states (15 atoms): 43 s on 16 vCPUs (AMD EPYC).", "rev-vdW-DF2 single point of a molecule in the DFT code, with a search for lower electronic states (15 atoms): 20 s on 16 vCPUs (AMD EPYC).", "RPBE single point of a molecule in the DFT code, with a search for lower electronic states (15 atoms): 10 s on 16 vCPUs (AMD EPYC)."]}